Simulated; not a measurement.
{"formula": "LiBiSnTe3", "space_group": "P3m1", "property": "band gap", "method": {"name": "HSE06, without phonons or spin–orbit coupling, but for the values that name the coupling", "program": "dft", "known_error": "In our tests on 56 compounds of Tl, Pb or Bi, HSE06 without spin–orbit coupling missed the measured gap by 0.5 eV on average, and was usually too wide."}, "notes": ["The change that spin–orbit coupling makes to the gap is from HSE06 made self-consistent with it.", "The gap with the coupling is the one to compare with measurement.", "In our tests on 16 gaps under 4 eV, HSE06 with the coupling was 0.2 eV narrower than measured on average, and it can be 1 eV narrower in an ionic crystal.", "The remaining notes are on the crystal's structure and ground state.", "The ground state's two gaps alone don't show whether spin–orbit coupling has inverted the bands."], "caution": "Some of these results are doubtful; see the notes after them.", "values": {"band_gap_eV": 0.81, "gap_type": "direct", "valence_top_at": "Γ", "conduction_bottom_at": "Γ", "least_direct_gap_eV": 0.81, "band_gap_with_spin_orbit_eV": 0.08, "gap_type_with_spin_orbit": "indirect", "least_direct_gap_with_spin_orbit_eV": 0.19}, "structure": {"cell": {"a": 4.4, "c": 10.856}, "sites": [["Li", "1a", 0, 0, 0], ["Bi", "1b", "1/3", "2/3", 0.3239], ["Sn", "1c", "2/3", "1/3", 0.6876], ["Te", "1a", 0, 0, 0.493], ["Te", "1b", "1/3", "2/3", 0.8431], ["Te", "1c", "2/3", "1/3", 0.1522]], "relaxed_in": "r²SCAN+rVV10", "starting_structure": "a calculated one, made by putting other elements into a structure from the Materials Project or the Crystallography Open Database and relaxing it with the learned potential PET-OMat"}, "ground_state": {"method": "r²SCAN+rVV10", "program": "dft", "energy_above_hull_meV_per_atom": 15, "band_gap_eV": 0.67, "band_gap_with_spin_orbit_eV": 0.05, "magnetic_order": "none"}, "notes_on_the_results": {"notes": ["In so narrow a gap the coupling may have inverted the bands, which this calculation doesn't check."]}, "run_times": {"this_property": ["HSE06 single point with band energies (6 atoms, 72 k-points, bands at 4 k-points): 27 s on 16 vCPUs (AMD EPYC).", "HSE06+SOC single point with band energies, 3 runs (6 atoms, 72 k-points): from 2.5 min to 4.2 min (both of those: bands at 3 k-points) on 16 vCPUs, summing to 9.2 min.", "Together these used 2.6 vCPU-hours."]}}